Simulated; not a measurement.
{"formula": "RbPo", "space_group": "Pbam", "property": "refractive index and optical absorption", "method": {"name": "r²SCAN with spin–orbit coupling, by independent particles, with the shift that would give HSE06's gap without the coupling, and without excitons, local fields or phonons", "program": "dft", "known_error": "In our tests it missed 15 measured gaps of compounds of Tl, Pb or Bi by 0.4 eV on average, mostly too low, and eight refractive indices were 4% too high."}, "notes": ["Each transition is smeared by 0.1 eV, which limits how well an onset is placed.", "The remaining notes are on the crystal's structure and ground state.", "Nearly all the compounds of Po from which the hull is built are copies of like elements' compounds, so a missing competing phase is likelier than usual.", "The ground state's two gaps alone don't show whether spin–orbit coupling has inverted the bands.", "Without spin–orbit coupling, the gap in r²SCAN+rVV10 of a compound of Pb, Bi or Po can be far wider than the real one, as it is in PbTe and Bi₂Te₃.", "With spin–orbit coupling a gap in r²SCAN+rVV10 is usually too narrow, unless the bands are inverted, so it needn't be nearer the real one than the gap without."], "structure": {"cell": {"a": 5.79, "b": 11.145, "c": 5.052}, "sites": [["Rb", "4g", 0.1773, 0.1305, 0], ["Po", "4h", 0.1527, 0.388, 0.5]], "relaxed_in": "r²SCAN+rVV10", "starting_structure": "a guess, made by putting other elements into another crystal's structure, with its cell estimated from like compounds, by learned potentials and a fit to DFT's volumes"}, "values": {"refractive_index_at_long_wavelengths": 2.94, "electronic_permittivity": 8.98, "refractive_index_at_589_nm": 2.18, "refractive_index_at_589_nm_by_polarisation": {"along a": 2.26, "along b": 1.99, "along c": 2.28}, "birefringence_at_long_wavelengths": 1.405, "birefringence_at_589_nm": 0.284, "abbe_number": null, "onset_of_direct_absorption_at_1_per_μm_eV": 1.1, "onset_above_band_gap_eV": 0.2, "onset_of_direct_absorption_at_10_per_μm_eV": 1.45, "direct_absorption_at_589_nm_per_μm": 40, "efficiency_of_an_ideal_solar_cell_0.5_μm_thick_by_direct_absorption_percent": 25.1}, "ground_state": {"method": "r²SCAN+rVV10", "program": "dft", "energy_above_hull_meV_per_atom": 0, "magnetic_order": "none"}, "notes_on_the_results": {"notes": ["Every transition is moved up by 0.34 eV, which without the coupling would make the least direct gap 1.28 eV, as in HSE06. The coupling narrows r²SCAN's least direct gap by 0.28 eV, to 0.66 eV, which the shift makes 1.00 eV. It narrows r²SCAN's band gap by 0.27 eV, and the same change turns the 1.17 eV in HSE06 into 0.90 eV.", "Some polarisation reaches 1 per μm at 1.04 eV, and at 1.25 eV all of them do, a spread of 0.22 eV. By axis, it is first reached at 1.04 eV along a, 1.06 eV along b and 1.25 eV along c.", "Up to 8 eV, the mean ε₂, smoothed by 0.1 eV, has peaks of 18 at 1.6 eV and 8.1 at 5.5 eV.", "Light of 589 nm lies above the direct gap, so the index there is the real part of a complex one, which we haven't tested and which can change fast with the wavelength. The mean index doesn't rise from 656 nm to 486, where it is 2.56 and 2.11, so it has no Abbe number.", "The mean indices, the absorption, its onsets and the efficiency are from n and k averaged over the three principal polarisations, whose permittivities are the eigenvalues of the complex tensor. The electronic permittivity is the mean of those eigenvalues in the static limit, and so needn't be the mean index squared. At 589 nm the three polarisations have indices of 1.99, 2.26 and 2.28, and coefficients 4πk/λ of 73, 45 and 1.9 per μm. Where the polarisations differ much, a real film or powder can be far from their mean, depending on its grains' size and orientation. Strong transitions at lower photon energies push at least one polarisation's ε₁ near or below zero there. Local fields and those transitions' lifetimes would move and weaken that resonance, so the values at this wavelength are only rough.", "Sunlight (AM1.5G) offers 52.1 mA/cm² above the band gap of 0.90 eV, of which a film 500 nm thick on a mirror, with no reflection at its front, absorbs 44.8 by direct transitions. With only the radiative loss of a perfect absorber with that gap, a film's efficiency would be 25.1%.", "Without the coupling, by the same functional and shift, absorption would reach 1 per μm at 1.61 eV, which is 0.44 eV above its band gap of 1.17 eV; the spread between polarisations would be 0.16 eV; at 589 nm the absorption would be 42 per μm and the index 2.74; a film's efficiency would be 20.8%."]}, "run_times": {"this_property": ["r²SCAN single point, 2 runs (8 atoms): 11 s (24 k-points) and 28 s (120 k-points) on 4 vCPUs (Intel Xeon).", "r²SCAN single point with band energies (8 atoms, 64 k-points, bands at 103 k-points): 15 s on 16 vCPUs (Intel Xeon).", "r²SCAN single point with band energies, 2 runs (8 atoms, 64 k-points): 22 s (bands at 10 k-points) and 34 s (bands at 38 k-points) on 4 vCPUs (Intel Xeon).", "HSE06 single point with band energies (8 atoms, 64 k-points, bands at 4 k-points): 41 s on 16 vCPUs (Intel Xeon).", "r²SCAN+SOC single point with band energies (8 atoms, 48 k-points, with a search for the band edges over many further k-points): 6.5 min on 16 vCPUs (Intel Xeon).", "r²SCAN+SOC ground state and band symmetries (8 atoms, 144 k-points): 2.4 min on 16 vCPUs (Intel Xeon).", "r²SCAN+SOC single point with independent-particle optics (8 atoms, 64 k-points, 1,728-point k-mesh for the optics, 110 empty bands): 38 min on 16 vCPUs (Intel Xeon).", "r²SCAN single point with independent-particle optics (8 atoms, 64 k-points, 1,728-point k-mesh for the optics, 55 empty bands): 3.9 min on 16 vCPUs (Intel Xeon).", "r²SCAN single point with independent-particle optics (8 atoms, 108 k-points, 55 empty bands, k·p interpolation between the k-points): 16 min on 4 vCPUs (Intel Xeon).", "Together these used 15 vCPU-hours."]}}